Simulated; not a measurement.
{"formula": "ScPtBi", "space_group": "F-43m", "property": "surface energy and work function", "of": {"face": "(1 0 0)", "termination": "half a plane of Pt, with ScBi at 1.62 Å beneath it as cut"}, "method": {"name": "r²SCAN on a slab", "program": "dft", "known_error": "In our r²SCAN tests, work functions were 0.2 eV too low on average and up to 0.7 (37 faces of 16 crystals), and five elements' mean surface energies within 21% of measurement; compounds' are untested."}, "notes": ["The surface stress is rough: in our test on one face of a metal, it went from 0.8 to 1.9 N/m with the mesh and the thickness.", "The cut leaves half of one plane on each side, and a face that ends in a whole plane can have very different values.", "The cut breaks 9.5 Pt–Bi (2.81 Å), 9.5 Sc–Bi (3.24 Å) and 9.5 Sc–Pt (2.81 Å) bonds per nm², for the two new faces together.", "The slab is bare and stoichiometric. A learned potential (PET-OMat) chose its cut and starting positions, from which r²SCAN relaxed it. A reconstruction may have been missed, and no other thickness was tried.", "The values leave out spin–orbit coupling."], "caution": "The crystal's structure or ground state is in some doubt; see the notes after the results.", "structure": {"cell": {"a": 6.487}, "sites": [["Sc", "4a", 0, 0, 0], ["Pt", "4c", 0.25, 0.25, 0.25], ["Bi", "4b", 0.5, 0.5, 0.5]], "relaxed_in": "r²SCAN", "starting_structure": "a calculated one, made by putting other elements into a structure from the Materials Project or the Crystallography Open Database and relaxing it with the learned potential PET-OMat", "slab": {"atoms": 30, "thickness_A": 16.2, "surface_cell": {"a": 6.49, "b": 6.49, "gamma": 90.0}}}, "values": {"surface_energy_J_per_m2": 1.18, "work_function_eV": 3.92, "tensile_surface_stress_averaged_over_directions_N_per_m": 0.6, "outer_atoms_move_out_from_slab_middle_A": {"Pt": -0.48}}, "ground_state": {"method": "r²SCAN", "program": "dft", "energy_above_hull_meV_per_atom": 0, "magnetic_order": "none"}, "notes_on_the_results": {"notes": ["The remaining notes are on the crystal's structure and ground state.", "The ground state's bands, in r²SCAN, touch or overlap only slightly, and that functional can close a real gap."]}, "run_times": {"this_property": ["The learned potential PET-OMat, first guess at the structure, which DFT may not use (3 atoms): 9 s on 4 vCPUs (AMD EPYC).", "The learned potential PET-OMat, screening and relaxations of candidate slabs, 3 runs (at most 112 atoms): from 25 s (1 face) to 1.9 min (8 faces) on 16 vCPUs (AMD EPYC), summing to 2.8 min.", "r²SCAN relaxation in a fixed cell, 3 runs (cell with vacuum): from 14 s (12 atoms, 64 k-points, 4 steps) to 54 s (30 atoms, 36 k-points, 5 steps) on 16 vCPUs (AMD EPYC), summing to 99 s.", "r²SCAN single point, 2 runs (cell with vacuum): 38 s (21 atoms, 108 k-points) and 44 s (30 atoms, 81 k-points) on 16 vCPUs (AMD EPYC).", "r²SCAN single point, 4 runs: from 68 s (12 atoms, 144 k-points, cell with vacuum) to 3.3 min (3 atoms, 3,132 k-points) on 4 vCPUs (Intel Xeon), summing to 8.4 min.", "Together these used 2.1 vCPU-hours.", "These runs were for 3 cuts of its faces together."]}}